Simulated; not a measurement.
{"formula": "Co3Sn4", "space_group": "C2/m", "property": "Bader charges", "method": {"name": "r²SCAN, with Bader's analysis of the density", "program": "our DFT code", "known_error": "In our tests on over 100 crystals, our DFT code's and VASP's mean charges of an element differed by 0.01 e in the median, and by about 0.3 e at most, in perchlorates, where our DFT code's match a calculation with all the electrons."}, "notes": ["Sites are numbered by element in the order of the structure's list, and are given only where an element's atoms differ by 0.05 e or more.", "A Bader charge is not an oxidation state: in a salt it's usually smaller, and in an alloy it also counts how the atoms share the space.", "Our own script averages the atoms' charges, and gives any maximum of the density on a bond between two like atoms of a non-metal or metalloid to those atoms.", "Electrons between the atoms, as in an electride, count as an atom's unless the density has a maximum there.", "The values leave out spin–orbit coupling.", "The remaining notes are on the crystal's structure and ground state.", "r²SCAN puts the magnetic metals Cr, Fe and Co too low in energy beside many of their compounds, so one that has been made can seem unstable, most of all where that element is among its competing phases. r²SCAN puts grey tin, the reference for Sn, about 0.1 eV per atom too far below white tin, the metal (against the real difference in Mehl et al., arXiv:2010.07168). So a metal's formation energy can be about 0.1 eV too high for each Sn atom, as our fit to measured intermetallics also finds, with a wide scatter. That changes its energy above the hull only where elemental Sn is a competing phase.", "r²SCAN can give a metal moments that are too large, or that the real one lacks, and can choose the wrong order."], "structure": {"cell": {"a": 12.385, "b": 3.99, "c": 5.271, "beta": 105.34}, "sites": [["Co", "2a", 0, 0, 0], ["Co", "4i", 0.2205, 0, 0.3632], ["Sn", "4i", 0.1692, 0, 0.8276], ["Sn", "4i", 0.4346, 0, 0.6961]], "relaxed_in": "r²SCAN", "starting_structure": "a calculated one from the Alexandria database"}, "values": {"mean_charges_e": {"Co": -0.3, "Sn": 0.22}, "charges_of_unlike_sites_e": {"Co1": -0.48, "Co2": -0.2}, "mean_basin_volumes_Å3": {"Co": 13.7, "Sn": 21.1}}, "ground_state": {"method": "r²SCAN", "program": "our DFT code", "energy_above_hull_meV_per_atom": 70, "magnetic_order": "antiferromagnetic"}, "run_times": {"this_property": ["Our DFT code, r²SCAN single point with Bader charges (14 atoms, 400 k-points, spin-polarised): 52 s on 16 vCPUs (AMD EPYC)."]}}